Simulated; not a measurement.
{"formula": "ZnAl2Te2Se2", "space_group": "P1", "property": "band gap", "method": {"name": "HSE06, without phonons or spin–orbit coupling, but for the values that name the coupling", "program": "dft", "known_error": "In our tests on 150 semiconductors to which it gave 1 to 4 eV, HSE06 missed the measured gap by 0.3 eV on average, and was up to about 1 eV too narrow in ionic ones."}, "notes": ["HSE06's band edges were sought on its k-mesh, at points where the ground state's bands lie at or near their edges, and where its own levels pointed to a narrower gap. So a place that symmetry doesn't fix is usually taken from those bands, and is only rough.", "The change that spin–orbit coupling makes to the gap is from HSE06 made self-consistent with it.", "In our tests on 16 gaps under 4 eV, HSE06 with the coupling was 0.2 eV narrower than measured on average, and it can be 1 eV narrower in an ionic crystal.", "Coordinates of k are in the reciprocal axes of the conventional cell."], "values": {"band_gap_eV": 2.76, "gap_type": "indirect, but nearly direct", "valence_top_at": "near k = (−0.01, 0.23, 0.11)", "conduction_bottom_at": "Γ", "least_direct_gap_eV": 2.78, "least_direct_gap_at": "Γ", "band_gap_with_spin_orbit_eV": 2.62, "gap_type_with_spin_orbit": "direct, or nearly so", "least_direct_gap_with_spin_orbit_eV": 2.62}, "structure": {"cell": {"a": 5.733, "b": 5.808, "c": 6.93, "alpha": 113.56, "beta": 114.03, "gamma": 90.07}, "sites": [["Zn", "1a", 0, 0, 0], ["Al", "1a", 0.502, 0.4652, 0.0053], ["Al", "1a", 0.726, 0.2356, 0.5032], ["Te", "1a", 0.1307, 0.6093, 0.7305], ["Te", "1a", 0.8967, 0.8536, 0.275], ["Se", "1a", 0.3724, 0.3689, 0.259], ["Se", "1a", 0.6094, 0.1067, 0.7481]], "relaxed_in": "r²SCAN+rVV10", "starting_structure": "a calculated one from the Open Quantum Materials Database"}, "ground_state": {"method": "r²SCAN+rVV10", "program": "dft", "energy_above_hull_meV_per_atom": 17, "band_gap_eV": 2.36, "band_gap_with_spin_orbit_eV": 2.24, "magnetic_order": "none"}, "run_times": {"this_property": ["HSE06 single point with band energies, 2 runs (7 atoms): 12 s (3×3×3 k-mesh, bands at 1 k-point) and 33 s (4×4×4 k-mesh, bands at 3 k-points) on 16 vCPUs (AMD EPYC).", "HSE06+SOC single point with band energies (7 atoms, 3×3×3 k-mesh, bands at 1 k-point): 1.8 min on 16 vCPUs (AMD EPYC).", "Together these used 41 vCPU-minutes."]}}